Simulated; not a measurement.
{"formula": "La6PTe3S2", "space_group": "C2/m", "property": "Bader charges", "method": {"name": "r²SCAN+rVV10, with Bader's analysis of the density", "program": "our DFT code", "known_error": "In our tests on over 100 crystals, our DFT code's and VASP's mean charges of an element differed by 0.01 e in the median, and by about 0.3 e at most, in perchlorates, where our DFT code's match a calculation with all the electrons."}, "notes": ["A Bader charge is not an oxidation state: in a salt it's usually smaller, and in an alloy it also counts how the atoms share the space.", "Our own script averages the atoms' charges, and gives any maximum of the density on a bond between two like atoms of a non-metal or metalloid to those atoms.", "Electrons between the atoms, as in an electride, count as an atom's unless the density has a maximum there.", "The values leave out spin–orbit coupling."], "values": {"mean_charges_e": {"La": 1.54, "P": -1.98, "Te": -1.35, "S": -1.6}, "mean_basin_volumes_Å3": {"La": 23.7, "P": 32.1, "Te": 41.5, "S": 28.9}}, "structure": {"cell": {"a": 7.481, "b": 12.963, "c": 7.767, "beta": 108.73}, "sites": [["La", "4i", 0.2602, 0, 0.7878], ["La", "8j", 0.2363, 0.1655, 0.2125], ["P", "2a", 0, 0, 0], ["Te", "2d", 0, 0.5, 0.5], ["Te", "4h", 0, 0.1668, 0.5], ["S", "4g", 0, 0.3333, 0]], "relaxed_in": "r²SCAN+rVV10", "starting_structure": "a calculated one from the Alexandria database"}, "ground_state": {"method": "r²SCAN+rVV10", "program": "our DFT code", "energy_above_hull_meV_per_atom": 0, "magnetic_order": "none"}, "run_times": {"this_property": ["Our DFT code, r²SCAN+rVV10 single point with Bader charges (12 atoms, 294 k-points): 29 s on 16 vCPUs (AMD EPYC)."]}}